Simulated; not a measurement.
{"formula": "CsRbK4Bi2", "space_group": "P-6m2", "property": "orbital make-up of the electronic states", "method": {"name": "r²SCAN+rVV10, with Löwdin's projections of the states", "program": "our DFT code", "known_error": "In our tests on 61 crystals, our DFT code and VASP agreed within 0.05 eV on a centre and 1 point on a share nine times in ten, but another choice of orbitals often changes a share by 10 to 60% of itself, and typically moves a centre by 0.1 eV, or by 0.3 for an early metal's d and 0.7 for a metal's p."}, "notes": ["Our DFT code projects the states on free atoms' orbitals, made orthogonal by Löwdin's method, and our own script averages over energy, so counts and shares are approximate.", "A shell's centre is the mean energy of the middle 80% of its filled states, over all its element's atoms, and its marks are the means around their 10% and 90% points. Its count includes its share of the bonds, so a formally empty shell has one too.", "Energies are from the valence-band top, and states are counted down to −17 eV. A shell may have gaps between its marks, so its centre is a mean and needn't be a level. Weight in a distant band can pull a mark far out, and the centre too.", "The shares of the highest filled and the lowest empty state are means over any states that are degenerate with them. Those within 0.3 eV can differ, since a flatter band nearby can outweigh that state.", "The empty d shell of Cs isn't projected on, so the other atoms' shares take in part of that weight.", "These states are calculated without spin–orbit coupling, which would split Bi 6p, Cs 5p and Rb 4p, and could mix or swap the make-up of the band edges.", "The remaining notes are on the crystal's structure and ground state.", "Without spin–orbit coupling, the gap in r²SCAN+rVV10 of a compound of Pb, Bi or Po can be far wider than the real one, as it is in PbTe and Bi₂Te₃."], "caution": "Some of these results are doubtful; see the notes after them.", "structure": {"cell": {"a": 6.434, "c": 10.744}, "sites": [["Cs", "1a", 0, 0, 0], ["Rb", "1b", 0, 0, 0.5], ["K", "2h", "1/3", "2/3", 0.3306], ["K", "2i", "2/3", "1/3", 0.1684], ["Bi", "1c", "1/3", "2/3", 0], ["Bi", "1f", "2/3", "1/3", 0.5]], "relaxed_in": "r²SCAN+rVV10", "starting_structure": "a calculated one from the Open Quantum Materials Database"}, "values": {"filled_shells": {"Cs 5p": {"electrons_per_atom": 6.0, "centre_eV": -9.61, "lower_mark_eV": -9.9, "upper_mark_eV": -9.0}, "Rb 4p": {"electrons_per_atom": 6.0, "centre_eV": -12.3, "lower_mark_eV": -12.4, "upper_mark_eV": -12.2}, "K 3p": {"electrons_per_atom": 6.0, "centre_eV": -15.28, "lower_mark_eV": -15.4, "upper_mark_eV": -15.2}, "Bi 6s": {"electrons_per_atom": 1.8, "centre_eV": -9.14, "lower_mark_eV": -9.9, "upper_mark_eV": -8.6}, "Bi 6p": {"electrons_per_atom": 4.7, "centre_eV": -0.52, "lower_mark_eV": -1.1, "upper_mark_eV": -0.1}}, "shares_within_0.3_eV_of_the_valence_band_top_percent": {"Bi 6p": 89, "the rest": 11}, "shares_within_0.3_eV_of_the_conduction_band_bottom_percent": {"Bi 6p": 17, "Bi 6s": 13, "the rest": 70}, "shares_of_the_highest_filled_state_percent": {"Bi 6p": 88, "the rest": 12}, "shares_of_the_lowest_empty_state_percent": {"Bi 6s": 16, "the rest": 84}}, "ground_state": {"method": "r²SCAN+rVV10", "program": "our DFT code", "energy_above_hull_meV_per_atom": 71, "magnetic_order": "none"}, "notes_on_the_results": {"notes": ["The highest energy at which Cs 5p holds most of the states is −9.48 eV, and the next band begins 0.15 eV above that. The highest energy at which Rb 4p holds most of the states is −12.23 eV, and the next band begins 2.20 eV above that. The highest energy at which K 3p holds most of the states is −15.13 eV, and the next band begins 2.70 eV above that.", "At the conduction-band bottom the band is so light that few k-points lie near it, so the shares within 0.3 eV of it may be off by 10 points.", "The rest of the states lies in shells that aren't named, such as most elements' outer s, or in no orbital, as between the atoms. At the conduction-band bottom it is so large that the named shells are a poor description. Most metals' empty p shells aren't projected on, so their neighbours' counts and shares take in part of that weight.", "The remaining notes are on the crystal's structure and ground state.", "Spin–orbit coupling takes the ground state's density of states at the Fermi level from 0.00 to 0.27 per eV per atom."]}, "run_times": {"this_property": ["Our DFT code, r²SCAN+rVV10 single point with density of states (8 atoms, 196 k-points, 600-point k-mesh for the density of states): 15 s on 16 vCPUs (AMD EPYC)."]}}